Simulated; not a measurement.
{"title": "Co-reactant's ligand exchange, on α-cristobalite SiO₂(101) with 4.9 single silanols per nm²: first MnCp₂ binds at O–H and loses Cp as CpH; and in this step H₂O replaces the grafted group's Cp with OH, releasing CpH", "sort": "co-reactant's ligand exchange", "process": "Steps of this sort occur in a co-reactant's half-cycle of atomic layer deposition. These molecules and this surface are one of many combinations that were calculated for comparison, and need not be a working process.", "equation": "O–Mn(C₅H₅)* + H₂O → O–Mn(OH)* + CpH", "notation": "A star marks what is bound to the surface. The atoms before a grafted atom count the surface's hydrogens that its ligands have taken, and it may be bonded to more. Cp is cyclopentadienyl.", "surface": "α-cristobalite SiO₂(101) with 4.9 single silanols per nm², carrying the product of O–H* + MnCp₂ → O–Mn(C₅H₅)* + CpH. As first prepared, its Mn atom was bonded to one O and one OH of the face's own", "molecules": ["MnCp₂, bis(cyclopentadienyl)manganese", "H₂O, water", "CpH, cyclopentadiene"], "series": [{"series": "on α-cristobalite SiO₂(101) with 4.9 single silanols per nm²: first M(C₅H₅)₂ binds at O–H and loses Cp as CpH; and in this step H₂O replaces the grafted group's Cp with OH, releasing CpH", "what_changes": "the central atom M", "here": "Mn"}, {"series": "on α-cristobalite SiO₂(101) with 4.9 single silanols per nm²: first MnL₂ binds at O–H and loses L as HL; and in this step H₂O replaces the grafted group's L with OH, releasing HL", "what_changes": "the ligand L", "here": "Cp"}, {"series": "on α-cristobalite SiO₂(101) with 4.9 single silanols per nm²: first MnCp₂ binds at O–H and loses Cp as CpH; and in this step HY replaces the grafted group's Cp with Y, releasing CpH", "what_changes": "the molecule HY", "here": "H₂O"}, {"series": "on α-cristobalite SiO₂(101) with 4.9 single silanols per nm²: first MnCp₂ binds at O–H and loses Cp as CpH; and in this step H₂O replaces the grafted group's Cp with OH, releasing CpH, with or without a helper, whose own adsorption counts in energies from the gas", "what_changes": "the helping molecule", "here": "none"}], "method": {"slab": "The slab was cut from the bulk crystal, with two sheets of tetrahedra. Its lowest layers are held at the bulk's places, and their cut bonds are capped with H. Its top was annealed with the learned potential PET-MAD-S 1.6, and r²SCAN+rVV10 then chose among several forms. The cell has r²SCAN+rVV10's own lattice constants. For this record DFT relaxed all but the 40 held atoms of the slab's 122 (MnSi₃₂C₅H₂₀O₆₄), in a periodic cell of 12.86 by 12.86 Å at 99° (1.63 nm²) that is 25 Å high.", "dft": "Plane-wave PAW DFT in our DFT code, with a cutoff of 540 eV (around which the plane waves fade out), the Γ point alone, Gaussian smearing of 0.01 eV and a dipole correction. Each gas is one molecule in a box, at the same cutoff. Structures were converged on r²SCAN+rVV10's own forces, to 0.03 eV/Å unless a doubt says otherwise, by our optimiser, in which a learned potential only chooses the next point. Each energy is then a single point with a search for lower electronic states, magnetic ones included. The values in HSE06-D3(BJ), rev-vdW-DF2, RPBE and ωB97M-V are such single points on r²SCAN+rVV10's structures, and not those methods' own minima or saddles. RPBE has no dispersion term, so can put a state that dispersion binds, as it does a large adsorbed molecule, far too high.", "search": "Paths were searched with the potential PET-MAD (PET-MAD-S 1.6, learned from r²SCAN without spin), with D3(BJ) added. From 4 choices of reacting atoms it relaxed 199 poses with the bonds half made, tried to climb from 22 of them to saddles, and drove the bonds from 20 other starts, and found 27 paths, repeats included. The choices were of these sorts: at the grafted Mn, with the molecule's hydrogen going straight to the C₅H₅; at the grafted Mn, with the molecule's proton passed on by an OH bonded to one Mn and one Si. A second learned potential made 139 further searches for saddles and relaxed 200 poses of the adsorbed gas. The path that is given began as the second potential's proposal. 9 of the lowest paths were then tried in DFT. The record gives one that runs downhill from the gas if there is one, and otherwise the lowest, preferring those without side reactions. Each saddle has a negative curvature in DFT, and was followed down on both sides. A lower path, or another reaction altogether, may exist. Any barrier between the gas and the path's start wasn't searched for in DFT.", "zero_point_terms": "They are harmonic, from the vibrations of 14 atoms at and around the reacting bonds, with all the others held. Each is for r²SCAN+rVV10's own states, and needn't suit a method whose value is between others.", "warnings": "The optimiser's points go through the program's interface for dynamics, which can warn of a trajectory's energy whenever the search jumps to an unrelated structure. A real change of electronic state at a given structure shows against its single point, and is then listed as a doubt."}, "known_errors": ["This sort of step missed our check against measurements. Against 4 measured apparent activation energies, of silanes with silica's OH and of water with Al–CH₃, with zero-point terms added, r²SCAN+rVV10 was off by 0.27 eV on average (31% of their mean size), and too low in 2. On the same structures the error was 0.26 eV (30%) in HSE06-D3(BJ), 0.28 eV (33%) in rev-vdW-DF2, 0.48 eV (56%) in RPBE. Of 5 differences over 0.3 eV between those cases, r²SCAN+rVV10 had the right sign in 3, and was off by 0.45 eV (55%) on average. One reference was measured in supercritical CO₂, and one is our slope through two measured rates. No barrier of a metal precursor, or on a nitride, was checked. As a rough test of energies, one molecule's ligand exchanges in r²SCAN+rVV10 released this share of a whole cycle's measured heat, which includes the film's condensation: 72% for Al₂O₃.", "In 97 random steps of this kind, searched with one potential, a second search with twice the tries found a path more than 0.1 eV lower, or one with no barrier, in 16, where barriers averaged 0.9 eV. Three slower ones hadn't ended, and neither search can find a mechanism that wasn't among its routes.", "On our structures, mostly of non-metals, VASP's single points repeated 133 of r²SCAN+rVV10's barriers to 0.008 eV on average (1% of their mean size), and 159 reaction energies to 0.012 eV (1%). A finer k-mesh moved such values by under 0.01 eV on average (under 1%), and by 0.17 eV at most.", "Energies are electronic ones, extrapolated to no smearing, with no zero-point, thermal or entropy terms and no spin–orbit coupling. They hold for this slab and coverage, and the slab's size wasn't varied for this case."], "doubts": ["Some of these results are doubtful; see the notes after them."], "reacting_bonds": {"site_and_mechanism": "at the grafted Mn, with the molecule's hydrogen going straight to the C₅H₅", "bonds_to_form": ["H124–C113", "Mn112–O123"], "bonds_to_break": ["O123–H124"], "bonds_free_to_break_or_stay": ["Mn112–C113", "Mn112–C114", "Mn112–C115", "Mn112–C116", "Mn112–C117"]}, "outcome": "One saddle was found on the path. The path's largest rise is from the adsorbed complex to the products apart.", "values": [{"quantity": "barrier", "definition": "The energy of the saddle less that of the adsorbed complex. The path itself starts 0.22 eV above the latter, and no barrier between those two was calculated.", "eV": {"r²SCAN+rVV10": 0.62, "HSE06-D3(BJ)": 0.76, "rev-vdW-DF2": 0.58, "RPBE": 0.52, "ωB97M-V": 0.86}, "agreement": "The slab's 4 methods with dispersion span 0.28 eV, or 45% of r²SCAN+rVV10's value.", "zero_point_term_to_add_eV": {"r²SCAN+rVV10": -0.16}}, {"quantity": "saddle's energy from the gas", "definition": "The energy of the saddle less that of the reactants apart. It's negative where the saddle lies below the gas's level.", "eV": {"r²SCAN+rVV10": -0.15, "HSE06-D3(BJ)": -0.01, "rev-vdW-DF2": -0.09, "RPBE": 0.23, "ωB97M-V": 0.11}, "agreement": "The slab's 4 methods with dispersion disagree on the sign, and span 0.26 eV, or 173% of r²SCAN+rVV10's value. RPBE, without dispersion, has the opposite sign to r²SCAN+rVV10.", "zero_point_term_to_add_eV": {"r²SCAN+rVV10": -0.03}}, {"quantity": "reverse barrier", "definition": "The energy of the saddle less that of the path's end.", "eV": {"r²SCAN+rVV10": 0.5, "HSE06-D3(BJ)": 0.5, "rev-vdW-DF2": 0.57, "RPBE": 0.56, "ωB97M-V": 0.63}, "agreement": "The slab's 4 methods with dispersion span 0.13 eV, or 26% of r²SCAN+rVV10's value.", "zero_point_term_to_add_eV": {"r²SCAN+rVV10": -0.11}}, {"quantity": "largest rise", "definition": "Each method's own largest rise from one state to a later one, between the reactants and the products, among the states that it calculated. In r²SCAN+rVV10 it's from the adsorbed complex to the products apart.", "eV": {"r²SCAN+rVV10": 0.92, "HSE06-D3(BJ)": 0.97, "rev-vdW-DF2": 0.75, "RPBE": 0.52, "ωB97M-V": 0.95}, "agreement": "The slab's 4 methods with dispersion span 0.22 eV, or 24% of r²SCAN+rVV10's value.", "zero_point_term_to_add_eV": {"r²SCAN+rVV10": -0.09}}, {"quantity": "adsorption energy", "definition": "The energy of the adsorbed complex less that of the reactants apart. It's negative where the gas binds, before it reacts. Only places near the reacting sites were searched.", "eV": {"r²SCAN+rVV10": -0.78, "HSE06-D3(BJ)": -0.77, "rev-vdW-DF2": -0.68, "RPBE": -0.28, "ωB97M-V": -0.75}, "agreement": "The slab's 4 methods with dispersion agree on the sign, and span 0.10 eV, or 13% of r²SCAN+rVV10's value. RPBE, without dispersion, has the same sign as r²SCAN+rVV10.", "zero_point_term_to_add_eV": {"r²SCAN+rVV10": 0.12}}, {"quantity": "reaction energy", "definition": "The energy of the products apart less that of the reactants apart. It's negative where the step releases energy. The surface after was relaxed from this path's end, and may not be in its lowest form.", "eV": {"r²SCAN+rVV10": 0.14, "HSE06-D3(BJ)": 0.2, "rev-vdW-DF2": 0.07, "RPBE": -0.08, "ωB97M-V": 0.2}, "agreement": "The slab's 4 methods with dispersion agree on the sign, and span 0.13 eV, or 93% of r²SCAN+rVV10's value. RPBE, without dispersion, has the opposite sign to r²SCAN+rVV10.", "zero_point_term_to_add_eV": {"r²SCAN+rVV10": 0.03}}, {"quantity": "reaction energy to the lowest product found", "definition": "The same equation's energy, to the lowest product found, which DFT relaxed from a like state that this or another case had reached on the same face. This case's series take this value. In it Mn112 is bonded to O98, O123 and O105; O123 is bonded to H125 and Mn112.", "eV": {"r²SCAN+rVV10": 0.01, "HSE06-D3(BJ)": 0.08, "rev-vdW-DF2": -0.05, "RPBE": -0.2, "ωB97M-V": 0.09}, "agreement": "The slab's 4 methods with dispersion disagree on the sign, and span 0.14 eV."}, {"quantity": "reaction energy before anything leaves", "definition": "The energy of the path's end less that of the reactants apart.", "eV": {"r²SCAN+rVV10": -0.66, "HSE06-D3(BJ)": -0.51, "rev-vdW-DF2": -0.66, "RPBE": -0.33, "ωB97M-V": -0.52}, "agreement": "The slab's 4 methods with dispersion agree on the sign, and span 0.15 eV, or 23% of r²SCAN+rVV10's value. RPBE, without dispersion, has the same sign as r²SCAN+rVV10.", "zero_point_term_to_add_eV": {"r²SCAN+rVV10": 0.08}}, {"quantity": "desorption energy of what leaves", "definition": "The energy of the products apart less that of the path's end. It includes the surface's relaxation afterwards, and no barrier to it was searched for.", "eV": {"r²SCAN+rVV10": 0.8, "HSE06-D3(BJ)": 0.71, "rev-vdW-DF2": 0.73, "RPBE": 0.25, "ωB97M-V": 0.72}, "agreement": "The slab's 4 methods with dispersion agree on the sign, and span 0.09 eV, or 11% of r²SCAN+rVV10's value. RPBE, without dispersion, has the same sign as r²SCAN+rVV10.", "zero_point_term_to_add_eV": {"r²SCAN+rVV10": -0.05}}], "rate_constants": {"about": "log₁₀ of rates in s⁻¹ over one saddle at one site, by harmonic transition-state theory. Each takes its method's energies, and r²SCAN+rVV10's quantum vibrations of the atoms that the zero-point terms cover, with those under 50 cm⁻¹ raised to that. The spread is that of the methods with dispersion. It isn't the whole error, since tunnelling, other paths, anharmonic motion and the other atoms' entropy are left out. None is given where a barrier is too low for the theory, or from a molecule that the method binds by under 3kT. They haven't been checked against measurements, and aren't rates of growth or etching.", "tables": [{"of": "From the gas over the saddle. It's for a free site and an ideal gas at 1 Torr, and holds while adsorbed molecules mostly desorb again. None is given where they would mostly fill the site. The products lie above this saddle, so the whole step can be far slower.", "rates": [{"celsius": 100, "log10_per_second": {"r²SCAN+rVV10": 4.6, "HSE06-D3(BJ)": 2.5, "rev-vdW-DF2": 3.7, "RPBE": -0.7, "ωB97M-V": 1.0}, "spread_in_decades": 3.6}, {"celsius": 200, "log10_per_second": {"r²SCAN+rVV10": 3.9, "HSE06-D3(BJ)": 2.3, "rev-vdW-DF2": 3.3, "RPBE": -0.2, "ωB97M-V": 1.1}, "spread_in_decades": 2.8}, {"celsius": 300, "log10_per_second": {"r²SCAN+rVV10": 3.6, "HSE06-D3(BJ)": 2.2, "rev-vdW-DF2": 3.0, "RPBE": 0.1, "ωB97M-V": 1.2}, "spread_in_decades": 2.4}, {"celsius": 400, "log10_per_second": {"r²SCAN+rVV10": 3.3, "HSE06-D3(BJ)": 2.2, "rev-vdW-DF2": 2.9, "RPBE": 0.4, "ωB97M-V": 1.3}, "spread_in_decades": 2.0}]}, {"of": "From the adsorbed complex over the saddle. The molecule can desorb instead, so this doesn't rank gases by how readily they react. The products lie above this saddle, so the whole step can be far slower.", "rates": [{"celsius": 100, "log10_per_second": {"r²SCAN+rVV10": 6.2, "HSE06-D3(BJ)": 4.4, "rev-vdW-DF2": 6.8, "RPBE": 7.7, "ωB97M-V": 3.1}, "spread_in_decades": 3.7}, {"celsius": 200, "log10_per_second": {"r²SCAN+rVV10": 7.6, "HSE06-D3(BJ)": 6.1, "rev-vdW-DF2": 8.0, "RPBE": 8.8, "ωB97M-V": 5.1}, "spread_in_decades": 2.9}, {"celsius": 300, "log10_per_second": {"r²SCAN+rVV10": 8.5, "HSE06-D3(BJ)": 7.3, "rev-vdW-DF2": 8.9, "RPBE": 9.5, "ωB97M-V": 6.4}, "spread_in_decades": 2.5}, {"celsius": 400, "log10_per_second": {"r²SCAN+rVV10": 9.1, "HSE06-D3(BJ)": 8.1, "rev-vdW-DF2": 9.4, "RPBE": null, "ωB97M-V": 7.4}, "spread_in_decades": 2.0}]}, {"of": "Backwards from the path's end over the saddle. The molecule can desorb instead, so this doesn't rank gases by how readily they react.", "rates": [{"celsius": 100, "log10_per_second": {"r²SCAN+rVV10": 7.0, "HSE06-D3(BJ)": 7.1, "rev-vdW-DF2": 6.2, "RPBE": 6.2, "ωB97M-V": 5.4}, "spread_in_decades": 1.7}, {"celsius": 200, "log10_per_second": {"r²SCAN+rVV10": 8.2, "HSE06-D3(BJ)": 8.2, "rev-vdW-DF2": 7.5, "RPBE": 7.5, "ωB97M-V": 6.9}, "spread_in_decades": 1.3}, {"celsius": 300, "log10_per_second": {"r²SCAN+rVV10": 8.9, "HSE06-D3(BJ)": 8.9, "rev-vdW-DF2": 8.4, "RPBE": 8.4, "ωB97M-V": 7.8}, "spread_in_decades": 1.1}, {"celsius": 400, "log10_per_second": {"r²SCAN+rVV10": 9.4, "HSE06-D3(BJ)": 9.5, "rev-vdW-DF2": 9.0, "RPBE": 9.0, "ωB97M-V": 8.5}, "spread_in_decades": 1.0}]}]}, "notes": ["The path was built on another form of the surface, to which the potential relaxed it. In DFT that lies 0.06 eV above the prepared one, whose place it takes as the reference.", "The search met a form of the surface 0.06 eV below the one that it began from, and energies count from the lower. A state that doesn't share that form may be too high by about as much."], "states": {"about": "All of these are r²SCAN+rVV10's, unless a key names another method. An atom's number is its place in the cell, and a bonded neighbour is any atom within about 1.3 times the sum of the covalent radii, which at a saddle can be a mere contact. Energies count from the surface before the step, with any arriving gas far away. An imaginary wavenumber is from DFT's curvature along a direction that the optimiser's model gave, so its size is a lower limit. Stiff vibrations are the harmonic ones above 1300 cm⁻¹, of the atoms around the reacting bonds alone. Atoms' moments are Hirshfeld's. A slab's gap and edges are those of the whole thin slab at its k-points, surface states and underside included, so they aren't the material's own. Where a molecule has no bound empty level, its LUMO is a state of its box. The dipole is the whole cell's, and is positive where its positive end is on top.", "in_order": [{"state": "the surface before the step", "is": "a minimum", "lengths_Å": {"Mn112–C113": 2.32, "Mn112–C114": 2.37, "Mn112–C115": 2.41, "Mn112–C116": 2.36, "Mn112–C117": 2.32}, "bonded_neighbours_Å": {"Mn112": "O98 1.93, C117 2.32, C113 2.32, C116 2.36, C114 2.37, C115 2.41", "C113": "H118 1.08, C117 1.42, C114 1.42, Mn112 2.32", "C114": "H119 1.08, C115 1.41, C113 1.42, Mn112 2.37", "C115": "H120 1.08, C114 1.41, C116 1.42, Mn112 2.41", "C116": "H121 1.08, C115 1.42, C117 1.42, Mn112 2.36", "C117": "H122 1.08, C116 1.42, C113 1.42, Mn112 2.32"}, "bader_charges_e": {"Mn112": 1.38, "C113": -0.18, "C114": -0.15, "C115": -0.13, "C116": -0.15, "C117": -0.17}, "moments_muB": {"cell": 5.0, "Mn112": 4.52}, "gap_eV": {"r²SCAN+rVV10": 2.45, "HSE06-D3(BJ)": 3.85}, "band_edges_from_the_vacuum_eV": {"r²SCAN+rVV10": {"highest_filled": -4.72, "lowest_empty": -2.28}, "HSE06-D3(BJ)": {"highest_filled": -5.48, "lowest_empty": -1.64}}, "dipole_e_Å": 0.0}, {"state": "the arriving gas", "is": "a molecule of H₂O", "lengths_Å": {"O123–H124": 0.96}, "stiff_vibrations_per_cm": [1642, 3811, 3913], "bonded_neighbours_Å": {"O123": "H124 0.96, H125 0.96", "H124": "O123 0.96"}, "bader_charges_e": {"O123": -1.13, "H124": 0.57}, "homo_lumo_gap_eV": {"r²SCAN+rVV10": 7.22, "HSE06-D3(BJ)": 7.97}}, {"state": "the adsorbed complex", "is": "a minimum off the path, the lowest that was found with the gas whole, which may lie at another site", "energy_eV": -0.78, "lengths_Å": {"O123–H124": 0.98, "O123–Mn112": 2.16, "H124–O105": 1.79}, "bonded_neighbours_Å": {"O105": "H109 0.96, Si82 1.64", "Mn112": "O98 1.94, O123 2.16, C115 2.31, C116 2.34, C114 2.38, C117 2.44", "O123": "H125 0.97, H124 0.98, Mn112 2.16", "H124": "O123 0.98"}, "bader_charges_e": {"O105": -1.43, "Mn112": 1.39, "O123": -1.26, "H124": 0.64, "sum over the atoms from the gas": 0.01}, "moments_muB": {"cell": 5.0, "Mn112": 4.52}, "gap_eV": {"r²SCAN+rVV10": 2.32, "HSE06-D3(BJ)": 3.7}, "dipole_e_Å": 0.18}, {"state": "the path's start", "is": "a minimum", "energy_eV": -0.55, "lengths_Å": {"H124–C113": 2.73, "Mn112–O123": 2.34, "O123–H124": 0.97, "Mn112–C113": 2.48, "Mn112–C114": 2.44, "Mn112–C115": 2.36, "Mn112–C116": 2.34, "Mn112–C117": 2.42}}, {"state": "the saddle", "is": "a saddle", "energy_eV": -0.15, "lengths_Å": {"H124–C113": 1.34, "Mn112–O123": 2.05, "O123–H124": 1.33, "Mn112–C113": 3.08, "Mn112–C114": 2.9, "Mn112–C115": 2.42, "Mn112–C116": 2.38, "Mn112–C117": 2.84}, "angles_deg": {"O123–H124–C113": 163, "Mn112–C113–H124": 50, "H124–O123–Mn112": 90, "C113–Mn112–O123": 58, "C114–Mn112–O123": 72, "C115–Mn112–O123": 100, "C116–Mn112–O123": 104, "C117–Mn112–O123": 76}, "imaginary_wavenumber_per_cm": 939, "bonded_neighbours_Å": {"Mn112": "O98 1.90, O123 2.05, O104 2.26, C116 2.38, C115 2.42", "C113": "H118 1.08, H124 1.34, C117 1.45, C114 1.45", "C114": "H119 1.08, C115 1.38, C113 1.45", "C115": "H120 1.08, C114 1.38, C116 1.45, Mn112 2.42", "C116": "H121 1.08, C117 1.39, C115 1.45, Mn112 2.38", "C117": "H122 1.08, C116 1.39, C113 1.45", "O123": "H125 0.96, Mn112 2.05", "H124": "C113 1.34"}, "bader_charges_e": {"Mn112": 1.48, "C113": -0.19, "C114": -0.06, "C115": -0.15, "C116": -0.18, "C117": -0.06, "O123": -1.22, "H124": 0.41}, "moments_muB": {"cell": 5.0, "Mn112": 4.52, "O98": 0.11}, "gap_eV": {"r²SCAN+rVV10": 3.28, "HSE06-D3(BJ)": 4.56}, "dipole_e_Å": 0.24}, {"state": "the path's end", "is": "a minimum", "energy_eV": -0.66, "lengths_Å": {"H124–C113": 1.1, "Mn112–O123": 1.92, "O123–H124": 2.79, "Mn112–C113": 3.04, "Mn112–C114": 3.23, "Mn112–C115": 2.89, "Mn112–C116": 2.37, "Mn112–C117": 2.4}, "bonded_neighbours_Å": {"Mn112": "O98 1.90, O123 1.92, O104 2.27, C116 2.37, C117 2.40", "C113": "H124 1.10, H118 1.10, C114 1.49, C117 1.50", "C114": "H119 1.08, C115 1.35, C113 1.49", "C115": "H120 1.08, C114 1.35, C116 1.46", "C116": "H121 1.09, C117 1.37, C115 1.46, Mn112 2.37", "C117": "H122 1.08, C116 1.37, C113 1.50, Mn112 2.40", "O123": "H125 0.96, Mn112 1.92", "H124": "C113 1.10"}, "bader_charges_e": {"Mn112": 1.5, "C113": 0.01, "C114": -0.04, "C115": -0.03, "C116": -0.14, "C117": -0.14, "O123": -1.26, "H124": 0.06}, "moments_muB": {"cell": 5.0, "Mn112": 4.44, "O98": 0.12, "O123": 0.11}, "gap_eV": {"r²SCAN+rVV10": 2.39, "HSE06-D3(BJ)": 3.75}, "dipole_e_Å": 0.67}, {"state": "the surface after the step", "is": "a minimum", "lengths_Å": {"Mn112–O123": 1.88}, "stiff_vibrations_per_cm": [3885], "bonded_neighbours_Å": {"Mn112": "O98 1.87, O123 1.88", "O123": "H125 0.96, Mn112 1.88"}, "bader_charges_e": {"Mn112": 1.48, "O123": -1.27}, "moments_muB": {"cell": 5.0, "Mn112": 4.62}, "gap_eV": {"r²SCAN+rVV10": 3.58, "HSE06-D3(BJ)": 5.14}, "band_edges_from_the_vacuum_eV": {"r²SCAN+rVV10": {"highest_filled": -5.8, "lowest_empty": -2.22}, "HSE06-D3(BJ)": {"highest_filled": -6.87, "lowest_empty": -1.73}}, "dipole_e_Å": 0.01}, {"state": "the leaving gas", "is": "a molecule of C₅H₆", "lengths_Å": {"H124–C113": 1.1}, "bonded_neighbours_Å": {"C113": "H124 1.10, H118 1.10, C117 1.50, C114 1.50", "C114": "H119 1.08, C115 1.35, C113 1.50", "C115": "H120 1.08, C114 1.35, C116 1.46", "C116": "H121 1.08, C117 1.35, C115 1.46", "C117": "H122 1.08, C116 1.35, C113 1.50", "H124": "C113 1.10"}, "bader_charges_e": {"C113": 0.02, "C114": -0.05, "C115": -0.04, "C116": -0.04, "C117": -0.05, "H124": 0.03}, "homo_lumo_gap_eV": {"r²SCAN+rVV10": 4.15, "HSE06-D3(BJ)": 5.0}}]}, "structures": {"about": "Positions in Å of the reacting groups and the atoms that hold them, with the vacuum along +z. The slab is periodic in its plane, so two bonded atoms may be printed a cell apart. The minima and saddles are r²SCAN+rVV10's.", "the path's start": "O98 1.43 11.34 13.85; O104 4.76 11.61 14.16; Mn112 2.72 11.20 15.27; C113 3.25 11.29 17.69; C114 1.94 10.77 17.54; C115 2.03 9.56 16.83; C116 3.40 9.33 16.52; C117 4.15 10.41 17.06; H118 3.52 12.18 18.25; H119 1.03 11.22 17.92; H120 1.20 8.92 16.55; H121 3.79 8.49 15.98; H122 5.22 10.51 17.03; O123 2.94 13.51 15.47; H124 3.17 13.70 16.39; H125 3.68 13.83 14.93", "the saddle": "O98 1.38 11.24 13.87; O104 4.74 11.53 14.13; Mn112 2.72 11.84 15.09; C113 3.15 12.78 17.99; C114 1.82 12.21 17.82; C115 1.94 10.98 17.22; C116 3.35 10.68 17.06; C117 4.07 11.75 17.58; H118 3.39 13.53 18.73; H119 0.90 12.72 18.05; H120 1.13 10.32 16.93; H121 3.76 9.75 16.69; H122 5.15 11.83 17.60; O123 2.99 13.82 15.57; H124 3.13 13.48 16.85; H125 3.79 14.26 15.27", "the path's end": "O98 1.36 11.26 13.85; O104 4.75 11.51 14.13; Mn112 2.71 11.77 15.09; C113 2.63 11.13 18.06; C114 1.35 10.44 17.71; C115 1.54 9.62 16.65; C116 2.94 9.70 16.24; C117 3.59 10.62 17.02; H118 2.98 10.84 19.06; H119 0.42 10.62 18.22; H120 0.80 9.02 16.16; H121 3.39 9.08 15.47; H122 4.65 10.83 17.02; O123 2.59 13.60 15.66; H124 2.53 12.22 18.08; H125 3.37 14.12 15.84"}, "notes_on_the_results": {"doubts": ["Another proposed path, which might be lower, came to nothing in DFT. Its hardest step came after the ligand was freed. "]}, "run_times": ["search for the lowest product with the learned potential PET-MAD and D3(BJ), 2 runs (125 to 133 atoms): 390 to 620 s each on 16 vCPUs (AMD EPYC, Intel Xeon).", "first guesses at the step's saddles with the learned potential PET-MAD and D3(BJ), 2 runs (125 to 133 atoms): 484 to 506 s each on 16 vCPUs (AMD EPYC).", "relaxations with a learned potential, and not DFT, 3 runs (114 to 125 atoms): 32 to 61 s each on one shared H100.", "checks of the proposed structures with the learned potential PET-MAD and D3(BJ), 3 runs (125 to 133 atoms): 96 to 662 s each on 8 vCPUs (AMD EPYC, Intel Xeon).", "r²SCAN+rVV10 relaxation in our DFT code, with the learned potential PET-MAD choosing the steps, 25 runs (112 to 125 atoms): 32 to 3,447 s each on 16 vCPUs (AMD EPYC, Intel Xeon).", "r²SCAN+rVV10 single point in our DFT code, with a search for lower electronic states, 28 runs (112 to 125 atoms): 43 to 558 s each on 16 vCPUs (AMD EPYC, AMD EPYC 9755, Intel Xeon).", "r²SCAN+rVV10 relaxation of a molecule in our DFT code, with the learned potential PET-MAD choosing the steps (21 atoms): 419 s on 16 vCPUs (AMD EPYC).", "r²SCAN+rVV10 single point of a molecule in our DFT code, with a search for lower electronic states (21 atoms): 56 s on 16 vCPUs (AMD EPYC).", "search for the step's paths with the learned potential PET-MAD and D3(BJ) (125 atoms): 5,498 s on 16 vCPUs (Intel Xeon).", "searches for saddles and their ends with a learned potential, and not DFT, 3 runs (125 atoms): 18 to 351 s each on one shared H100.", "turning groups about their bonds, with no energies: 3 s on 4 vCPUs (AMD EPYC).", "r²SCAN+rVV10 relaxation of a molecule in our DFT code, with the learned potential PET-MAD choosing the steps, 3 runs (3 to 11 atoms): 12 to 32 s each on 8 vCPUs (AMD EPYC).", "r²SCAN+rVV10 single point of a molecule in our DFT code, with a search for lower electronic states, 3 runs (3 to 11 atoms): 15 to 66 s each on 8 vCPUs (AMD EPYC, AMD EPYC 9755).", "r²SCAN+rVV10 search for saddles and their ends in our DFT code, with the learned potential PET-MAD choosing the steps (125 atoms): 7,680 s on 16 vCPUs (Intel Xeon).", "rev-vdW-DF2 single point in our DFT code, with a search for lower electronic states, 2 runs (114 to 122 atoms): 52 to 80 s each on 16 vCPUs (AMD EPYC, Intel Xeon).", "RPBE single point in our DFT code, with a search for lower electronic states, 2 runs (114 to 122 atoms): 69 to 72 s each on 16 vCPUs (AMD EPYC, Intel Xeon).", "HSE06-D3(BJ) single point in our DFT code, with a search for lower electronic states, 2 runs (114 to 122 atoms): 20 to 21 s each on one H100.", "ωB97M-V single point in our DFT code, with a search for lower electronic states, 2 runs (114 to 122 atoms): 40 to 42 s each on one H100.", "rev-vdW-DF2 single point of a molecule in our DFT code, with a search for lower electronic states, 2 runs (3 to 11 atoms): 11 to 22 s each on 8 vCPUs (AMD EPYC).", "RPBE single point of a molecule in our DFT code, with a search for lower electronic states, 2 runs (3 to 11 atoms): 6 to 13 s each on 8 vCPUs (AMD EPYC, AMD EPYC 9755).", "HSE06-D3(BJ) single point of a molecule in our DFT code, with a search for lower electronic states, 2 runs (3 to 11 atoms): 12 to 24 s each on 8 vCPUs (AMD EPYC).", "ωB97M-V single point of a molecule in our DFT code, with a search for lower electronic states, 2 runs (3 to 11 atoms): 34 to 70 s each on 8 vCPUs (AMD EPYC).", "rev-vdW-DF2 single points on 4 structures in our DFT code, with a search for lower electronic states (125 atoms): 420 s on 16 vCPUs (Intel Xeon).", "RPBE single points on 4 structures in our DFT code, with a search for lower electronic states (125 atoms): 286 s on 16 vCPUs (Intel Xeon).", "HSE06-D3(BJ) single points on 4 structures in our DFT code, with a search for lower electronic states (125 atoms): 66 s on one H100.", "ωB97M-V single points on 4 structures in our DFT code, with a search for lower electronic states (125 atoms): 165 s on one H100.", "r²SCAN+rVV10 force constants by finite differences in our DFT code, 5 runs (114 to 125 atoms): 846 to 4,282 s each on 16 vCPUs (AMD EPYC, Intel Xeon, Intel Xeon 6975P-C).", "r²SCAN+rVV10 force constants by finite differences in our DFT code, 2 runs (3 to 11 atoms): 35 to 208 s each on 8 vCPUs (AMD EPYC)."]}